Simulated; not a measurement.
{"kind": "a ferroelectric domain wall's energy and its barrier to moving", "material": "HfO₂", "phase": "the polar orthorhombic phase (Pca2₁), with its long axis a, its polar and spacer layers of oxygen stacked along b, and its polar axis c. Its non-polar parent is taken as the cubic fluorite", "condition": "on its own relaxed lattice", "wall": "180° wall on (110), with the tetragonal pattern kept and the polar layers shifted by half a cell", "domains": "B is A under the operation (a,−b,−c) about a cation's site of the cubic fluorite. The tetragonal pattern is the oxygen columns' alternating shift along a.", "route": "As the wall moves, each oxygen stays within its own tetrahedron of cations.", "method": "Plane-wave PAW DFT at 0 K, with no applied field and no zero-point energy, in our DFT code, whose builds are named with the runs below. The main method is r²SCAN+rVV10, on whose forces the structures were relaxed. The periodic cell has 180 sites and two walls, and is 54 Å long. Its first two vectors are the single domain's, and its third was free. The two domains were joined at a plane and relaxed, from 1 start. The learned potential PET-MAD then relaxed 15 shaken or shifted copies of one wall, and found no other low form that passed our tests. The step is a climbing elastic band of 7 images, on which one wall moves by 3.62 Å to its next like place, everywhere at once. PET-MAD relaxed 6 starting paths, and DFT 1 of them, with steps that the potential proposed. For those starts and steps, a rough term for long-range electric fields was added to the potential. All that was done again in r²SCAN and PBEsol, each from its own relaxed crystal. The values in LDA and HSE06 are single points on the main method's structures, stretched to each one's own lattice, which tend to agree better than separate relaxations would. Our DFT code's energies are on a 4×3×1 k-mesh through Γ, where the relaxations had it shifted, at a cutoff of 540 eV (510 in HSE06). Its search for lower electronic states was on for each of those points, which were closed shells, without spin. A real wall moves far more easily, by small nuclei and with the help of heat.", "numerical_checks": "In a few early wurtzites and PbTiO₃, VASP's wall energies and barriers on the same structures lay within 3% of these. In 19 walls a search three times as wide changed no energy by over 0.1%, and lowered no barrier by over 3.4 mJ/m² (7%). In short cells of 17 wurtzites and PbTiO₃ the RPA's wall energies lay 3 to 14% over r²SCAN's, and its barriers within 9%. In AgI, CuI and CuBr its energies were 25 to 290% higher, and its barriers up to 41%. In nine fluorites its energies lay within 3%, but for the Pbca wall's, which were about 10 mJ/m² (35 to 71%) lower, and its barriers were up to 54% higher. In longer cells GaN's values moved by under 1%, and the energy and barrier of PbTiO₃'s 90° wall by 1.5 and 11%.", "series": ["Domain walls in HfO₂, on its own relaxed lattice, changing the wall", "The 180° wall on (110), with the tetragonal pattern kept and the polar layers shifted by half a cell, moving so that each oxygen stays within its own tetrahedron of cations, in crystals of the fluorite family on their own lattices, changing the crystal"], "lab_check": "No measured wall energy, barrier or binding energy was found for HfO₂ or ZrO₂, so these values are unchecked. Of the first twelve 180° walls calculated in Hf₀.₅Zr₀.₅O₂, the main method's lowest is the one that is locally Pbca, which is the one that has been imaged (PMC8814215). That is a weak test, since earlier calculations agree. A preprint's line scans find more La at two of HfO₂'s walls than in the domains (arXiv:2603.15041), and our mark, set beforehand, was that La paired with a vacancy binds by over 0.05 eV at more than half of the walls. It does so at four of the six that were calculated, one of them by only 0.07 eV, and the other two give no binding, since the vacancy hops. That too is weak, as it tests only a sign, and our rule for telling a hop was settled after those runs.", "wall_energy_mJ_per_m2": {"r²SCAN+rVV10": 454.2, "r²SCAN": 412.6, "PBEsol": 418.3, "LDA": 467.9, "HSE06": 389.1}, "barrier_to_one_step_mJ_per_m2": {"r²SCAN+rVV10": 37.5, "r²SCAN": 33.9, "PBEsol": 38.1, "LDA": 44.4, "HSE06": 30.6}, "agreement": "The methods agree on the sign of the wall's energy, and span 17% of the largest value. The methods agree on the sign of the barrier, and span 31% of the largest value.", "frame": "The wall lies in the xy plane, with the domain A above it and B below, and a step moves it upwards, so that B grows. From the non-polar parent, A's cations are shifted against its anions towards +x, and B's towards −x, and at a 90° wall both towards +z as well. A row is a line of atoms along x.", "in_r²SCAN+rVV10": {"single_domain": {"lattice_Å": {"a": 5.231, "b": 5.018, "c": 5.043}, "change_of_polarisation_as_the_wall_passes_by_Berry_phases_µC_per_cm2": 108.0}, "expansion_across_the_wall_pm": 10, "offset_of_A's_cation_lattice_from_B's_along_x_and_y_pm": [-18, -3], "rows_across_the_wall": {"columns": "element, height above the wall (Å), shift along x (Å) from the middle of its four cations in the cubic parent", "rows": ["O -8.1 0.560", "O -8.1 0.007", "O -6.3 0.002", "O -6.3 0.544", "O -4.5 0.486", "O -4.5 -0.003", "O -2.7 0.039", "O -2.7 0.481", "O -0.9 0.245", "O -0.9 0.004", "O 0.9 -0.244", "O 0.9 -0.003", "O 2.7 -0.040", "O 2.7 -0.480", "O 4.5 -0.486", "O 4.5 0.003", "O 6.3 -0.002", "O 6.3 -0.544", "O 8.1 -0.560", "O 8.1 -0.007"]}, "bonds_and_charges": {"about": "An ion's neighbours are the counter-ions within 1.27 times the mean of its three shortest bonds.", "in_a_domain": {"Hf": {"ions_by_number_of_neighbours": {"7": 4}, "shortest_mean_longest_bond_Å": [2.029, 2.143, 2.226], "least_and_most_Bader_charge": [2.73, 2.73]}, "O": {"least_and_most_Bader_charge": [-1.37, -1.36]}}, "within_2.9_Å_of_the_wall": {"Hf": {"ions_by_number_of_neighbours": {"7": 6, "8": 2}, "shortest_mean_longest_bond_Å": [2.027, 2.171, 2.576], "least_and_most_Bader_charge": [2.72, 2.75]}, "O": {"least_and_most_Bader_charge": [-1.39, -1.34]}}, "the_same_at_the_top_of_the_step": {"Hf": {"ions_by_number_of_neighbours": {"7": 8}, "shortest_mean_longest_bond_Å": [2.016, 2.16, 2.483], "least_and_most_Bader_charge": [2.73, 2.74]}, "O": {"least_and_most_Bader_charge": [-1.39, -1.34]}}}, "step": {"wall's_area_in_the_cell_Å2": 36.6, "images'_energies_meV": [0, 14, 46, 77, 86, 77, 46, 14, 0], "share_of_the_step's_dipole_by_formal_charges": [0.0, 0.1, 0.23, 0.37, 0.5, 0.64, 0.77, 0.9, 1.0], "furthest_move": "O, by 0.73 Å", "order": "The cell's 2 moving rows go together.", "field_that_would_tilt_every_image_below_the_start_to_first_order_MV_per_cm": 2.4}}, "in_r²SCAN": {"lattice_Å": {"a": 5.246, "b": 5.03, "c": 5.059}, "change_of_polarisation_as_the_wall_passes_by_Berry_phases_µC_per_cm2": 104.2}, "in_PBEsol": {"lattice_Å": {"a": 5.228, "b": 5.018, "c": 5.042}, "change_of_polarisation_as_the_wall_passes_by_Berry_phases_µC_per_cm2": 108.7}, "band_edges": {"about": "On the k-mesh, with the potentials lined up in the middles of the domains.", "r²SCAN+rVV10": {"gap_of_a_single_domain_eV": 4.993, "gap_of_the_cell_with_walls_eV": 4.978, "shifts_of_its_valence_and_conduction_edges_eV": [0.04, 0.03]}, "HSE06": {"gap_of_a_single_domain_eV": 6.127, "gap_of_the_cell_with_walls_eV": 6.113, "shifts_of_its_valence_and_conduction_edges_eV": [0.05, 0.03]}}, "structure_in_r²SCAN+rVV10": {"about": "The atoms within 5.5 Å of the plane where the domains were joined, in Å.", "cell": [[5.043, 0.0, 0.0], [0.0, 7.249, 0.0], [0.0, -1.411, 54.513]], "atoms": ["Hf 2.620 5.391 -4.754", "Hf 2.639 1.653 -4.586", "O 1.853 3.421 -5.186", "O 4.376 4.267 -4.424", "O 1.357 7.239 -4.316", "O 3.876 7.046 -4.525", "Hf 0.077 0.271 -2.681", "Hf 0.124 3.764 -2.625", "O 1.392 2.098 -2.677", "O 3.909 1.905 -2.958", "O 1.870 4.923 -2.944", "O 4.371 5.692 -2.222", "Hf 2.561 1.937 -0.895", "Hf 2.696 5.524 -1.075", "O 1.584 -0.042 -1.288", "O 4.013 0.468 -0.770", "O 1.329 3.982 -0.664", "O 3.876 3.545 -1.051", "Hf -0.029 3.860 0.901", "Hf -0.163 0.273 1.082", "O 0.949 5.840 1.293", "O 3.564 5.331 0.776", "O 1.204 1.815 0.671", "O 3.700 2.252 1.059", "Hf 2.455 5.527 2.688", "Hf 2.408 2.034 2.632", "O 1.140 3.700 2.684", "O 3.666 3.893 2.964", "O 0.663 0.874 2.951", "O 3.205 0.106 2.230", "Hf -0.087 0.407 4.761", "Hf -0.107 4.144 4.593", "O 0.679 2.376 5.193", "O 3.200 1.531 4.430", "O 1.175 5.807 4.323", "O 3.700 6.000 4.531"]}, "run_times": ["r²SCAN+rVV10 relaxation of the unit cell in our DFT code, with starts or steps proposed by the learned potential PET-MAD, and its Berry phases (12 atoms): 73 s on 8 vCPUs (AMD EPYC).", "r²SCAN+rVV10 relaxations and elastic bands of a clean wall in our DFT code, with starts or steps proposed by the learned potential PET-MAD and a rough term for long-range fields (180 atoms): 6,077 s on 16 vCPUs (AMD EPYC).", "r²SCAN+rVV10 single points in our DFT code, with a search for lower electronic states (180 atoms): 1,841 s on 16 vCPUs (AMD EPYC).", "LDA relaxation of the unit cell in our DFT code, with starts or steps proposed by the learned potential PET-MAD, and its Berry phases (12 atoms): 55 s on 8 vCPUs (AMD EPYC).", "LDA single points in our DFT code, with a search for lower electronic states (180 atoms): 469 s on 16 vCPUs (AMD EPYC).", "HSE06 relaxation of the unit cell in our DFT code, with starts or steps proposed by the learned potential PET-MAD (12 atoms): 63 s on 8 vCPUs (AMD EPYC).", "HSE06 single points in our DFT code, with a search for lower electronic states (180 atoms): 232 s on one H200.", "r²SCAN relaxation of the unit cell in our DFT code, with starts or steps proposed by the learned potential PET-MAD, and its Berry phases (12 atoms): 61 s on 8 vCPUs (AMD EPYC).", "r²SCAN relaxations and elastic bands of a clean wall in our DFT code, with starts or steps proposed by the learned potential PET-MAD and a rough term for long-range fields (180 atoms): 6,227 s on 16 vCPUs (AMD EPYC).", "r²SCAN single points in our DFT code, with a search for lower electronic states (180 atoms): 1,945 s on 16 vCPUs (AMD EPYC).", "PBEsol relaxation of the unit cell in our DFT code, with starts or steps proposed by the learned potential PET-MAD, and its Berry phases (12 atoms): 63 s on 8 vCPUs (AMD EPYC).", "PBEsol relaxations and elastic bands of a clean wall in our DFT code, with starts or steps proposed by the learned potential PET-MAD and a rough term for long-range fields (180 atoms): 4,704 s on 16 vCPUs (AMD EPYC).", "PBEsol single points in our DFT code, with a search for lower electronic states (180 atoms): 549 s on 16 vCPUs (AMD EPYC)."]}